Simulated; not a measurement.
{"material": "amorphous SiO₂/largely crystalline HfO₂ with an oxide layer of 75% Sm and 25% Ta", "family": "dipole layers between amorphous silica and largely crystalline hafnia", "design": {"dopant": "Sm", "codopant": "Ta", "share": 25}, "added_cations_1e14_per_cm2": {"Sm": 5.44, "Ta": 1.81}, "method": "Learned potentials made this structure. NEP89 quenched the two films, and PET-MAD relaxed them, and then, with every mass set to 25 u, melted the middle of the stack at 5000 K, held it at 3200 K for 4.5 ps, cooled it to 1400 K in 9 ps and then to 100 K, and relaxed it. r²SCAN in our DFT code at 500 eV (PAW, Γ point, dipole correction) then relaxed it for up to 12 steps, towards 0.12 eV/Å. Atoms tagged 0 stayed where the potentials put them, and those tagged 2 moved as one body. The undoped stacks' and crystalline oxides' values were calculated beforehand in our DFT code, with the same PAW files. A threshold shift is the vacuum step of a blank, which is the same stack with a layer of HfO₂, less this stack's. The learned potential is poor for open 4f shells, so it melted Y in place of Sm, and only the DFT relaxation tells the two apart. There Sm is trivalent, with its 4f electrons held in the core, so their levels are left out of the gap.", "check_against_measurements": "This method missed its check: for six elements, differences between mean shifts were 0.32 V off, where 0.25 was allowed and predicting no change gives 0.44. That supports a large change's direction, and not its size. The other quantities are unchecked. No measured shift was compared for Sm.", "limits": "There is no silicon channel, gate metal or fixed charge, and the layer was put at the interface by hand. The potentials have no explicit long-range electrostatics. PET-MAD's energies favour large dipoles more than r²SCAN's do, so it probably exaggerates differences between layers. The slab's free faces can set its gap. The melt's height is fixed by an assumed volume for each oxide, which the added thickness mostly repeats.", "note": "This is one small glass. Its step scatters from glass to glass by 0.6 to 1.2 V, depending on the layer, so only the mean of many is a prediction. A state's shares are as our DFT code divides it among the atoms, and another division would give other shares.", "caution": "Some of these results are doubtful; see the notes after them.", "zero_of_the_shifts": "The blank only adds HfO₂ to HfO₂, which should shift nothing, yet its vacuum step lies 0.26 ± 0.05 V from that of the stack with no layer, for an unknown cause. So the zero of these shifts is unsure by about that much, and those from the blank were mostly more negative than the measured ones.", "threshold_shift_of_all_cells_V": {"mean": -0.351, "standard_error": 0.07, "cells": 128, "mean_from_the_stack_with_no_layer": -0.087}, "r2SCAN": {"vacuum_step_hafnia_less_silica_eV": -0.589, "slab_gap_eV": 3.853, "highest_filled_state_shares": {"O": 0.93, "Si": 0.0, "Hf": 0.06, "Ta": 0.01, "Sm": 0.0}, "lowest_empty_state_shares": {"O": 0.41, "Si": 0.0, "Hf": 0.5, "Ta": 0.08, "Sm": 0.0}, "threshold_shift_V": -0.465, "largest_force_left_eV_per_angstrom": 0.086, "dopants": {"Sm": {"effective_coordination_number": 4.96, "oxygen_bond_angstrom": 2.317, "share_of_its_oxygens_on_Si": 0.5, "share_of_its_oxygens_on_Hf": 0.54}, "Ta": {"effective_coordination_number": 5.12, "oxygen_bond_angstrom": 1.942, "share_of_its_oxygens_on_Si": 0.27, "share_of_its_oxygens_on_Hf": 0.64}}, "Si_O_Si_bridges": 40, "oxygens_on_one_Si": 16, "O_O_bonds": 0}, "structure_from_the_learned_potentials": {"cell_angstrom": [10.5, 10.5, 29.0], "elements": "O Si O O O Si Si Si Si O O Si O O Si O O Si O O O Si O O O O O Si Si Si O O O O O Si O Si O Si O O O Si Si O O O Si Si O O Si O Si O O O O O O Si O O Si O O O O O O Si Hf O O Hf O Hf O Hf O O Hf O Hf O O O O O Hf Hf Hf O O Hf O O O Hf O Hf O Hf O O O O Hf Hf Hf Hf O Hf O O O Hf O O O O O Hf O Hf O O O O Hf O O O O Hf O O O O O Hf O O O O Ta Sm O Sm O O Sm O O Ta O Sm O O O O O O Sm Sm", "tags": "0001011010000111101011011110001101000101110000011001111010000110010101112222112111222211111122212211222211112211122221122121221111122111212222111111111111111111111111", "positions_angstrom": [[9.705, 2.914, 5.101], [5.353, 4.503, 6.512], [2.316, 9.972, 5.626], [6.491, 2.79, 9.872], [0.91, 6.389, 7.441], [7.717, 5.439, 11.444], [6.835, 10.455, 12.348], [0.956, 6.766, 5.842], [5.507, 8.694, 10.663], [6.154, 0.969, 7.707], [7.594, 1.298, 5.539], [10.492, 2.656, 8.251], [0.578, 3.699, 7.156], [8.626, 6.268, 10.384], [5.336, 2.261, 10.893], [1.643, 7.338, 9.82], [2.31, 9.871, 9.935], [9.18, 1.547, 5.877], [5.426, 9.943, 9.691], [6.654, 5.392, 6.132], [9.362, 1.621, 11.858], [4.276, 10.441, 17.098], [1.204, 1.643, 8.629], [4.523, 9.405, 18.359], [7.188, 6.006, 12.84], [2.891, 9.817, 16.425], [8.455, 4.041, 11.666], [7.882, 5.614, 7.138], [3.874, 9.891, 6.162], [2.011, 6.292, 8.627], [9.933, 9.197, 12.274], [6.278, 5.205, 10.558], [5.508, 2.968, 5.995], [4.074, 7.895, 10.77], [10.183, 0.298, 5.528], [0.75, 9.684, 6.091], [4.953, 0.424, 5.459], [8.071, 7.439, 9.398], [9.308, 1.839, 7.476], [2.49, 8.409, 10.661], [10.371, 0.142, 10.085], [0.552, 3.576, 12.045], [0.666, 5.363, 5.019], [6.073, 1.426, 6.141], [3.725, 6.947, 6.324], [9.153, 5.271, 6.293], [5.13, 4.514, 8.133], [2.208, 4.847, 9.234], [9.689, 3.058, 11.312], [10.303, 4.247, 5.834], [4.221, 5.457, 5.867], [10.024, 3.227, 9.69], [1.087, 0.051, 9.055], [0.483, 9.411, 14.733], [6.35, 4.254, 9.211], [3.804, 10.355, 7.726], [7.83, 10.217, 11.09], [2.442, 7.147, 5.388], [4.506, 8.368, 6.087], [0.769, 9.697, 7.724], [0.193, 8.203, 5.625], [5.316, 4.968, 15.652], [6.861, 4.711, 15.3], [7.91, 7.113, 7.788], [4.909, 0.551, 8.676], [4.072, 1.445, 17.74], [7.689, 4.542, 8.359], [4.282, 1.661, 9.729], [3.37, 6.848, 7.921], [5.831, 9.147, 12.193], [9.12, 8.609, 9.624], [9.33, 9.678, 10.842], [0.828, 6.635, 23.542], [0.819, 2.632, 21.974], [0.828, 5.158, 22.159], [4.326, 1.381, 23.555], [2.652, 1.65, 20.098], [0.831, 1.623, 19.384], [2.577, 5.484, 23.975], [2.806, 3.226, 17.041], [3.892, 3.832, 18.837], [4.45, 3.64, 15.987], [6.075, 4.044, 22.448], [6.078, 0.232, 23.981], [0.824, 1.377, 23.554], [7.824, 10.411, 22.16], [3.862, 6.869, 18.84], [1.312, 1.5, 17.321], [1.396, 6.298, 19.613], [1.858, 7.03, 14.619], [10.12, 2.717, 16.383], [5.3, 5.348, 18.88], [7.826, 6.633, 23.545], [4.322, 7.881, 21.967], [0.826, 10.413, 22.153], [7.9, 10.342, 19.742], [2.574, 2.674, 23.929], [7.821, 2.634, 21.969], [9.282, 1.469, 19.839], [7.926, 3.051, 19.42], [6.078, 7.924, 23.922], [7.825, 1.382, 23.553], [4.327, 10.409, 22.166], [2.576, 4.042, 22.453], [8.556, 2.851, 17.591], [2.691, 8.881, 20.338], [6.111, 9.355, 20.396], [5.969, 3.811, 20.309], [6.075, 9.296, 22.45], [9.575, 9.298, 22.439], [0.9, 9.983, 16.816], [0.515, 5.563, 18.049], [0.753, 10.154, 18.845], [4.326, 6.628, 23.55], [2.569, 7.926, 23.92], [9.568, 2.678, 23.931], [7.821, 7.884, 21.96], [0.714, 8.177, 19.67], [7.99, 9.646, 18.012], [9.577, 5.489, 23.973], [4.325, 5.157, 22.16], [2.626, 5.12, 12.414], [9.576, 7.929, 23.91], [8.395, 5.9, 14.859], [4.322, 2.63, 21.97], [2.574, 9.295, 22.445], [6.519, 1.447, 19.499], [7.332, 5.073, 18.649], [9.21, 4.422, 20.325], [0.761, 3.558, 18.354], [4.561, 2.184, 19.756], [9.577, 0.234, 23.97], [6.076, 5.482, 23.973], [6.048, 6.8, 20.085], [4.537, 5.873, 14.541], [8.109, 6.201, 20.086], [2.571, 0.232, 23.974], [2.257, 5.303, 17.015], [7.825, 5.161, 22.157], [0.828, 7.883, 21.956], [6.073, 2.675, 23.924], [9.574, 4.046, 22.454], [9.529, 6.92, 18.974], [1.121, 7.966, 17.499], [1.996, 8.412, 12.19], [6.59, 7.741, 9.983], [4.49, 8.286, 19.874], [3.141, 7.179, 16.521], [9.704, 0.614, 16.071], [4.679, 5.607, 12.456], [9.907, 5.111, 16.116], [5.485, 10.228, 16.093], [7.534, 9.678, 15.961], [7.992, 7.623, 15.48], [9.722, 2.865, 14.47], [0.689, 7.994, 13.529], [7.591, 0.045, 13.766], [2.362, 3.636, 10.875], [9.478, 9.143, 20.414], [4.5, 3.437, 11.6], [5.193, 5.962, 16.957], [1.612, 3.218, 15.465], [5.911, 1.253, 11.997], [10.018, 6.459, 13.523], [9.696, 0.776, 13.765], [1.024, 4.693, 14.001]]}, "structure_after_r2SCAN": {"cell_angstrom": [10.5, 10.5, 29.0], "elements": "O Si O O O Si Si Si Si O O Si O O Si O O Si O O O Si O O O O O Si Si Si O O O O O Si O Si O Si O O O Si Si O O O Si Si O O Si O Si O O O O O O Si O O Si O O O O O O Si Hf O O Hf O Hf O Hf O O Hf O Hf O O O O O Hf Hf Hf O O Hf O O O Hf O Hf O Hf O O O O Hf Hf Hf Hf O Hf O O O Hf O O O O O Hf O Hf O O O O Hf O O O O Hf O O O O O Hf O O O O Ta Sm O Sm O O Sm O O Ta O Sm O O O O O O Sm Sm", "tags": "0001011010000111101011011110001101000101110000011001111010000110010101112222112111222211111122212211222211112211122221122121221111122111212222111111111111111111111111", "positions_angstrom": [[9.705, 2.914, 5.101], [5.353, 4.503, 6.512], [2.316, 9.972, 5.626], [6.479, 2.819, 9.89], [0.91, 6.389, 7.441], [7.656, 5.574, 11.417], [6.751, 10.526, 12.237], [0.956, 6.766, 5.842], [5.417, 8.703, 10.678], [6.154, 0.969, 7.707], [7.594, 1.298, 5.539], [10.492, 2.656, 8.251], [0.578, 3.699, 7.156], [8.556, 6.485, 10.422], [5.259, 2.314, 10.844], [1.607, 7.345, 9.798], [2.228, 9.894, 9.964], [9.18, 1.547, 5.877], [5.285, 9.963, 9.741], [6.654, 5.392, 6.132], [8.801, 1.719, 11.642], [3.879, 10.527, 16.847], [1.204, 1.643, 8.629], [4.035, 9.282, 17.952], [7.005, 6.071, 12.779], [2.463, 10.055, 16.14], [8.566, 4.284, 11.624], [7.882, 5.614, 7.138], [3.874, 9.891, 6.162], [2.011, 6.292, 8.627], [9.734, 9.231, 12.098], [6.271, 5.252, 10.5], [5.508, 2.968, 5.995], [3.966, 7.92, 10.837], [10.183, 0.298, 5.528], [0.75, 9.684, 6.091], [4.953, 0.424, 5.459], [7.97, 7.548, 9.356], [9.308, 1.839, 7.476], [2.369, 8.43, 10.699], [10.286, 0.251, 10.047], [0.398, 3.094, 12.149], [0.666, 5.363, 5.019], [6.073, 1.426, 6.141], [3.725, 6.947, 6.324], [9.153, 5.271, 6.293], [5.13, 4.514, 8.133], [2.208, 4.842, 9.214], [9.525, 3.053, 11.248], [10.303, 4.247, 5.834], [4.221, 5.457, 5.867], [10.06, 3.278, 9.681], [1.035, 0.06, 9.057], [0.061, 9.469, 14.658], [6.346, 4.268, 9.202], [3.804, 10.355, 7.726], [7.633, 10.224, 10.909], [2.442, 7.147, 5.388], [4.506, 8.368, 6.087], [0.769, 9.697, 7.724], [0.193, 8.203, 5.625], [4.872, 5.013, 15.487], [6.41, 4.739, 15.135], [7.91, 7.113, 7.788], [4.909, 0.551, 8.676], [3.714, 1.472, 17.609], [7.689, 4.542, 8.359], [4.253, 1.717, 9.642], [3.37, 6.848, 7.921], [5.79, 9.162, 12.188], [8.983, 8.77, 9.432], [9.164, 9.784, 10.696], [0.36, 6.811, 23.326], [0.351, 2.809, 21.758], [0.36, 5.334, 21.942], [3.858, 1.557, 23.339], [2.231, 1.729, 19.968], [0.393, 1.748, 19.312], [2.109, 5.661, 23.758], [2.356, 3.288, 16.876], [3.448, 3.904, 18.636], [3.946, 3.703, 15.734], [5.607, 4.22, 22.232], [5.61, 0.409, 23.765], [0.356, 1.554, 23.338], [7.356, 10.588, 21.944], [3.384, 6.885, 18.763], [0.982, 1.63, 17.308], [0.963, 6.45, 19.451], [1.522, 7.114, 14.492], [9.609, 2.904, 16.314], [4.852, 5.446, 18.751], [7.358, 6.81, 23.329], [3.854, 8.058, 21.751], [0.358, 10.589, 21.937], [7.452, 10.508, 19.547], [2.106, 2.851, 23.713], [7.353, 2.81, 21.753], [8.817, 1.624, 19.697], [7.463, 3.203, 19.288], [5.61, 8.1, 23.706], [7.357, 1.559, 23.337], [3.859, 10.585, 21.95], [2.108, 4.219, 22.237], [8.006, 2.939, 17.445], [2.261, 9.051, 20.109], [5.591, 9.544, 20.145], [5.507, 3.945, 20.126], [5.607, 9.472, 22.234], [9.107, 9.475, 22.223], [0.52, 10.184, 16.703], [0.084, 5.648, 17.929], [0.262, 10.308, 18.722], [3.858, 6.805, 23.334], [2.101, 8.103, 23.704], [9.1, 2.855, 23.715], [7.353, 8.06, 21.744], [0.245, 8.32, 19.471], [7.63, 9.832, 17.824], [9.109, 5.665, 23.756], [3.857, 5.334, 21.943], [2.333, 5.051, 12.26], [9.108, 8.106, 23.694], [8.014, 5.875, 14.763], [3.854, 2.806, 21.753], [2.106, 9.471, 22.229], [6.08, 1.598, 19.357], [6.886, 5.215, 18.497], [8.779, 4.606, 20.13], [0.261, 3.662, 18.243], [4.114, 2.276, 19.583], [9.109, 0.411, 23.754], [5.608, 5.659, 23.757], [5.615, 6.969, 19.885], [4.154, 5.996, 14.395], [7.67, 6.383, 19.881], [2.103, 0.408, 23.757], [1.774, 5.346, 16.771], [7.357, 5.338, 21.941], [0.36, 8.06, 21.74], [5.605, 2.851, 23.708], [9.106, 4.222, 22.238], [9.105, 7.057, 18.753], [0.758, 8.175, 17.366], [1.788, 8.448, 12.182], [6.446, 7.769, 9.885], [4.031, 8.393, 19.658], [2.795, 7.367, 16.417], [9.402, 0.839, 15.923], [4.417, 5.731, 12.277], [9.482, 5.197, 16.109], [5.09, 10.357, 15.835], [7.196, 9.744, 15.719], [7.562, 7.582, 15.376], [9.156, 3.188, 14.41], [0.325, 8.092, 13.439], [7.56, 0.173, 13.599], [2.2, 3.424, 10.791], [8.989, 9.267, 20.213], [4.404, 3.49, 11.508], [4.747, 5.959, 16.823], [1.129, 3.102, 15.303], [5.74, 1.266, 11.942], [9.684, 6.554, 13.458], [9.669, 1.144, 13.616], [0.81, 4.828, 13.974]]}, "notes_on_the_results": {"known_limit": "Where our DFT code holds a lanthanide's 4f shell in the core, it uses pslibrary's PAW files with an added f projector. That projector was set by agreement with VASP, so a repeat in VASP isn't wholly independent. "}, "run_times": ["melt and quench of 2 cells with the learned potential PET-MAD, 64 runs (166 atoms): 3,091 to 5,809 s each on 4 vCPUs (AMD EPYC, Intel Xeon).", "r²SCAN relaxation in our DFT code, 128 runs (166 atoms): 147 to 1,119 s each on 16 vCPUs (AMD EPYC, Intel Xeon).", "HSE06 single point in our DFT code, 4 runs (166 atoms): 480 to 665 s each on 16 vCPUs (AMD EPYC)."]}